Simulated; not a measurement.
{"formula": "Ca8Pt2Ag", "space_group": "Cm", "property": "Bader charges", "method": {"name": "r²SCAN, with Bader's analysis of the density", "program": "our DFT code", "known_error": "In our tests on over 100 crystals, our DFT code's and VASP's mean charges of an element differed by 0.01 e in the median, and by about 0.3 e at most, in perchlorates, where our DFT code's match a calculation with all the electrons."}, "notes": ["Sites are numbered by element in the order of the structure's list, and are given only where an element's atoms differ by 0.05 e or more.", "A Bader charge is not an oxidation state: in a salt it's usually smaller, and in an alloy it also counts how the atoms share the space.", "Our own script averages the atoms' charges, and gives any maximum of the density on a bond between two like atoms of a non-metal or metalloid to those atoms.", "Electrons between the atoms, as in an electride, count as an atom's unless the density has a maximum there.", "The values leave out spin–orbit coupling."], "structure": {"cell": {"a": 8.987, "b": 13.146, "c": 5.926, "beta": 104.27}, "sites": [["Ca", "2a", 0, 0, 0], ["Ca", "2a", 0.2498, 0, 0.5939], ["Ca", "4b", 0.1215, 0.2632, 0.7934], ["Ca", "4b", 0.3219, 0.3659, 0.3794], ["Ca", "4b", 0.4239, 0.1347, 0.1998], ["Pt", "4b", 0.1246, 0.1859, 0.2975], ["Ag", "2a", 0.625, 0, 0.9108]], "relaxed_in": "r²SCAN", "starting_structure": "a calculated one from the Alexandria database"}, "values": {"mean_charges_e": {"Ca": 1.14, "Pt": -3.35, "Ag": -2.39}, "charges_of_unlike_sites_e": {"Ca1": 1.18, "Ca2": 1.16, "Ca3": 1.19, "Ca4": 1.1, "Ca5": 1.09}, "mean_basin_volumes_Å3": {"Ca": 19.9, "Pt": 60.3, "Ag": 59.4}}, "ground_state": {"method": "r²SCAN", "program": "our DFT code", "energy_above_hull_meV_per_atom": 63, "magnetic_order": "none"}, "run_times": {"this_property": ["Our DFT code, r²SCAN single point with Bader charges (11 atoms, 324 k-points): 30 s on 16 vCPUs (AMD EPYC)."]}}